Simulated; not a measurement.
{"formula": "Mg3Hf5", "space_group": "Pmm2", "property": "optical response and colour of a metal", "method": {"name": "r²SCAN", "program": "dft", "known_error": "In our tests on 21 metals, its reflectance near 633 nm missed the measured one by 4 percentage points in the median, but by 19 to 28 in copper, TiN and AuAl₂, and in an earlier test by 38 in VN."}, "notes": ["The spectrum is that of independent particles, without local fields or spin–orbit coupling. The free electrons' damping isn't calculated, but taken as 0.1 eV. The transitions between bands are smeared by 0.1 eV, and their lifetimes, which would smooth peaks and dips, are left out.", "A reflectance is a flat surface's at normal incidence, and the colour is that of its mirror reflection in daylight. They and ε are means over polarisations. The film is free-standing and has that mean ε, and the sunlight is AM1.5G. The sphere is far smaller than the wavelength, and a value for a range is a mean over photon energy.", "The lowest plasmon is taken as the first energy at which ε₁ rises through zero with an ε₂ under 2, or under 5 if that zero is sharp. The strongest peak of energy loss can lie far higher. Over 8 eV ε₁ often grazes zero, so the plasmon can be many eV wide, and another zero could have counted. Its energy hasn't been tested against measurement."], "values": {"unscreened_plasma_energy_of_free_electrons_eV": 2.21, "least_unscreened_plasma_energy_over_polarisations_eV": 1.3, "polarisation_of_plasmon_and_onset": "along a", "lowest_plasmon_eV": 15.29, "interband_onset_eV": null, "reflectance_percent": {"450 nm": 57, "550 nm": 59, "633 nm": 61, "650 nm": 62}, "permittivity_at_633_nm": {"ε1": -5.2, "ε2": 25}, "interband_ε2": {"0.5 eV": 95, "0.75 eV": 56, "1 eV": 42, "1.25 eV": 35, "1.5 eV": 32, "2 eV": 24, "3 eV": 13, "5 eV": 5.9}, "plasmonic_quality_−ε1/ε2_at_633_nm": 0.21, "colour_CIELAB": {"L*": 82, "a*": 1, "b*": 3, "C*": 3}, "sunlight_absorbed_by_an_opaque_piece_percent": 39, "daylight_through_a_10_nm_film_percent": 21, "width_of_hyperbolic_range_eV": 0.0, "absorption_of_a_small_sphere_in_water_um2_per_um3": {"400 to 700 nm": 15, "700 to 1350 nm": 4.2}, "mean_interband_ε2_from_800_to_2500_nm": 47}, "structure": {"cell": {"a": 3.17, "b": 6.341, "c": 8.844}, "sites": [["Mg", "1a", 0, 0, 0], ["Mg", "2h", 0.5, 0.2529, 0.2439], ["Hf", "1a", 0, 0, 0.5007], ["Hf", "1b", 0, 0.5, 0.5058], ["Hf", "1b", 0, 0.5, 0.9873], ["Hf", "2h", 0.5, 0.2582, 0.7443]], "relaxed_in": "r²SCAN", "starting_structure": "a calculated one from the Alexandria database"}, "ground_state": {"method": "r²SCAN", "program": "dft", "energy_above_hull_meV_per_atom": 69, "magnetic_order": "none"}, "notes_on_the_results": {"notes": ["The free electrons' plasma energy is 2.21 eV (3.4 along a, 1.3 along b and 1.3 along c). The plasmon is given for light polarised along a, where the crystal conducts best. That polarisation's ε₁ first rises through zero at 1.03 eV, but with an ε₂ of 37 that is too damped to count as a plasmon. The lowest zero that is sharp, or has little loss, is the plasmon at 15.29 eV.", "For light polarised along a, the ε₂ of the transitions between bands is already over 1 at 0.3 eV, the lowest energy that is looked at, so no onset is given. A clear window, in which it stays under 1 just above the plasmon, is looked for only where the plasmon lies under 5 eV.", "At 633 nm, depending on the polarisation, it reflects 60% along a, 62% along b and 61% along c, a contrast of 2 points.", "The absorption of a small sphere of it in water has no strong, clear peak between 0.5 and 5 eV, but rises to 92 μm² per μm³ by 5 eV. The sphere's plasmon needs ε₁ near −3.5 and a small ε₂.", "From 0.3 eV, the lowest energy that is looked at, to 1.75 eV, ε₁ is negative for one polarisation and positive for another. But to count as hyperbolic it has to be larger in size than ε₂ in both, and no such range is 0.05 eV wide. Within that stretch it comes nearest at 0.71 eV, where ε is −24 + 55i along a, −2.9 + 76i along b and 22 + 52i along c."]}, "run_times": {"this_property": ["r²SCAN single point with independent-particle optics (8 atoms, 360 k-points, 180-point k-mesh for the optics, 157 bands, k·p interpolation between the k-points): 76 s on 4 vCPUs (AMD EPYC)."]}}